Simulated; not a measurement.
{"formula": "SrNpHfO6", "space_group": "P-31c", "property": "Bader charges", "method": {"name": "r²SCAN+U (U = 1 eV on Np), with Bader's analysis of the density", "program": "our DFT code", "known_error": "In our tests on over 100 crystals, our DFT code's and VASP's mean charges of an element differed by 0.01 e in the median, and by about 0.3 e at most, in perchlorates, where our DFT code's match a calculation with all the electrons."}, "notes": ["A Bader charge is not an oxidation state: in a salt it's usually smaller, and in an alloy it also counts how the atoms share the space.", "Our own script averages the atoms' charges, and gives any maximum of the density on a bond between two like atoms of a non-metal or metalloid to those atoms.", "The values leave out spin–orbit coupling.", "The remaining notes are on the crystal's structure and ground state.", "The ground state's moments on neptunium are the spins alone, without the orbital moments that spin–orbit coupling brings. The real moments on neptunium, and their order, may be quite different, or they may vanish.", "With spin–orbit coupling a gap in r²SCAN+U is usually too narrow, so it needn't be nearer the real one than the gap without.", "r²SCAN+U can choose the wrong magnetic order, or give one to a crystal that really has none."], "caution": "The crystal's structure or ground state is in some doubt; see the notes after the results.", "structure": {"cell": {"a": 5.601, "c": 10.348}, "sites": [["Sr", "2b", 0, 0, 0], ["Np", "2c", "1/3", "2/3", 0.25], ["Hf", "2d", "2/3", "1/3", 0.25], ["O", "12i", 0.0026, 0.3724, 0.1449]], "relaxed_in": "r²SCAN+U (U = 1 eV on Np)", "starting_structure": "a calculated one from the Alexandria database"}, "values": {"mean_charges_e": {"Sr": 1.71, "Np": 2.81, "Hf": 2.67, "O": -1.2}, "mean_basin_volumes_Å3": {"Sr": 18.0, "Np": 14.2, "Hf": 10.3, "O": 16.3}}, "ground_state": {"method": "r²SCAN+U", "program": "our DFT code", "energy_above_hull_meV_per_atom": 85, "magnetic_order": "ferromagnetic", "kind_of_order_is_decided_in_this_method": false}, "notes_on_the_results": {"notes": ["The remaining notes are on the crystal's structure and ground state.", "The magnetic order is undecided, since the lowest states are too close to rank with confidence.", "The gap depends on the order: in r²SCAN+U and on the same k-points, another state, with opposed spins and no net moment, has a gap that is 0.10 eV wider."]}, "run_times": {"this_property": ["Our DFT code, r²SCAN+U single point with Bader charges (18 atoms, 196 k-points, spin-polarised): 16 s on 16 vCPUs (AMD EPYC)."]}}